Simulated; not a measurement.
{"formula": "Nb0.75Zr0.25B2", "space_group": "P6/mmm", "property": "random alloy", "of": {"alloy": "Nb1-xZrxB2", "x": 0.25}, "method": {"name": "r²SCAN on a special quasirandom cell of 60 atoms, at 0 K and without the entropy of mixing", "program": "The DFT code, and icet 4.0 for the arrangement", "known_error": "We have no test on such alloys, and in our tests on eight alloys of two metals, the mixing energy missed the measured or fitted one by 17 meV per atom on average, and by 48 in Cu–Au."}, "notes": ["Neither end member was found to have moments, and the cell was calculated without spin.", "The distances are means over each shared site's 12 nearest atoms.", "Our list of phases has no other structure of this formula, so none was compared."], "values": {"mixing_energy_meV_per_atom": 2.9, "interaction_parameter_eV_per_shared_site": 0.046, "formation_energy_eV_per_atom": -0.828, "density_g_per_cm3": 6.67, "volume_Å3_per_atom": 9.47, "volume_above_vegards_law_percent": -0.2, "mean_nearest_neighbour_distances_Å": {"Nb–B": 2.46, "Zr–B": 2.48}}, "structure": {"cell": {"a": 3.117, "c": 3.379}, "sites": [[{"Nb": 0.75, "Zr": 0.25}, "1a", 0, 0, 0], ["B", "2d", "1/3", "2/3", 0.5]], "relaxed_in": "r²SCAN", "starting_structure": "one between the relaxed NbB2 and ZrB2, both begun in the structure of NbB2, which is a calculated one from the Materials Project"}, "ground_state": {"method": "r²SCAN", "program": "dft", "energy_above_hull_meV_per_atom": 6}, "notes_on_the_results": {"notes": ["Among measured and predicted phases the hull is of ZrNbB4 (P6/mmm), Nb5B12 (R-3m) and Nb2B3 (Cmcm), and lies 3 meV per atom below the end members in this structure, from which the mixing energy is taken.", "The mixing energy takes the end members on the cell's own k-points, and would be 2.7 meV per atom with them on their usual meshes. In our tests on small cells of metals, the k-points left errors of up to 4 meV per atom in the mixing energy.", "The structure is the supercell's average, in NbB2's symmetry, and the atoms lie up to 0.04 Å from its sites. A learned potential took the relaxation's first steps, and DFT finished it.", "The formation energy is relative to bcc Nb, ω-Zr (lower in r²SCAN than its usual form) and α-rhombohedral B."]}, "run_times": {"this_property": ["r²SCAN single point, 10 runs (3 atoms): from 2 s (11×11×11 k-mesh, light settings) to 33 s (3,600 k-points) on 4 vCPUs (AMD EPYC), summing to 87 s.", "r²SCAN single point (60 atoms, 180 k-points): 2.6 min on 16 vCPUs (AMD EPYC).", "r²SCAN relaxation, 4 runs (3 atoms): from 4 s (1,584 k-points, 6 steps) to 19 s (8,379 k-points, 6 steps) on 4 vCPUs (AMD EPYC), summing to 39 s.", "r²SCAN relaxation (60 atoms, 80 k-points, 4 steps): 1.8 min on 16 vCPUs (AMD EPYC).", "r²SCAN single point with band energies, 2 runs (3 atoms): 6 s (2,028 k-points, bands at 540 k-points) and 7 s (1,584 k-points, bands at 500 k-points) on 4 vCPUs (AMD EPYC).", "The learned potential PET-MAD, first guess at the structure, which DFT may not use (3 atoms): 11 s on 4 vCPUs (Intel Xeon).", "The learned potential PET-MAD, relaxations of the shaken end members, with the choice of their supercell (60 atoms): 20 s on 4 vCPUs (Intel Xeon).", "icet and the learned potential PET-MAD, search for a special quasirandom structure, and its relaxation to start DFT from (60 atoms): 20 s on 4 vCPUs (Intel Xeon).", "Together these used 83 vCPU-minutes.", "Its runs, timed or not, include those on its pure end members."]}}